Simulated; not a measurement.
{"formula": "Li2CaGeO4", "space_group": "I-42m", "property": "orbital make-up of the electronic states", "method": {"name": "r²SCAN, with Löwdin's projections of the states", "program": "our DFT code", "known_error": "In our tests on 61 crystals, our DFT code and VASP agreed within 0.05 eV on a centre and 1 point on a share nine times in ten, but another choice of orbitals often changes a share by 10 to 60% of itself, and typically moves a centre by 0.1 eV, or by 0.3 for an early metal's d and 0.7 for a metal's p."}, "notes": ["Our DFT code projects the states on free atoms' orbitals, made orthogonal by Löwdin's method, and our own script averages over energy, so counts and shares are approximate.", "A shell's centre is the mean energy of the middle 80% of its filled states, over all its element's atoms, and its marks are the means around their 10% and 90% points. Its count includes its share of the bonds, so a formally empty shell has one too.", "What a shell has below the lowest energy that is counted, as in the 2s bands of N, O and F, is left out, so its count can be short.", "Energies are from the valence-band top, and states are counted down to −12 eV, or −17 for Ge 4s. A shell may have gaps between its marks, so its centre is a mean and needn't be a level. Weight in a distant band can pull a mark far out, and the centre too.", "The shares of the highest filled and the lowest empty state are means over any states that are degenerate with them. Those within 0.3 eV can differ, since a flatter band nearby can outweigh that state.", "The empty d shell of Ca is projected on for the shares, and not for the counts.", "The d shell of Ca is wide enough to take in part of the neighbours' states, so its weight in the filled states can be too high.", "The remaining notes are on the crystal's structure and ground state.", "The gap in r²SCAN is typically 20 to 30% too narrow, by our tests."], "caution": "Some of these results are doubtful; see the notes after them.", "values": {"filled_shells": {"Ge 4s": {"electrons_per_atom": 0.5, "centre_eV": -5.99, "lower_mark_eV": -6.2, "upper_mark_eV": -5.4}, "Ge 4p": {"electrons_per_atom": 1.0, "centre_eV": -3.28, "lower_mark_eV": -3.9, "upper_mark_eV": -2.2}, "O 2p": {"electrons_per_atom": 5.2, "centre_eV": -1.58, "lower_mark_eV": -4.1, "upper_mark_eV": -0.4}}, "shares_within_0.3_eV_of_the_valence_band_top_percent": {"O 2p": 97, "Ca 3d": 1, "the rest": 2}, "shares_within_0.3_eV_of_the_conduction_band_bottom_percent": {"O 2p": 13, "Ge 4s": 11, "the rest": 75}, "shares_of_the_highest_filled_state_percent": {"O 2p": 99, "the rest": 1}, "shares_of_the_lowest_empty_state_percent": {"Ge 4s": 11, "O 2p": 10, "the rest": 79}}, "structure": {"cell": {"a": 5.124, "c": 6.583}, "sites": [["Li", "4d", 0, 0.5, 0.25], ["Ca", "2a", 0, 0, 0], ["Ge", "2b", 0, 0, 0.5], ["O", "8i", 0.2019, 0.2019, 0.3508]], "relaxed_in": "r²SCAN", "starting_structure": "a measured one from the Crystallography Open Database"}, "ground_state": {"method": "r²SCAN", "program": "our DFT code", "energy_above_hull_meV_per_atom": 0, "magnetic_order": "none"}, "notes_on_the_results": {"notes": ["The rest of the states lies in shells that aren't named, such as most elements' outer s, or in no orbital, as between the atoms. At the conduction-band bottom it is so large that the named shells are a poor description. Most metals' empty p shells aren't projected on, so their neighbours' counts and shares take in part of that weight."]}, "run_times": {"this_property": ["Our DFT code, r²SCAN single point with density of states, 2 runs (8 atoms, 7×7×7 k-mesh, 15×15×15 k-mesh for the density of states): 10 to 11 s each on 16 vCPUs (AMD EPYC).", "Of these, the runs added for the analysis of the shells (methods run: r²SCAN) used 2.9 vCPU-minutes.", "Of these, the runs added for the analysis of the band edges (methods run: r²SCAN) used 2.7 vCPU-minutes.", "A calculation may also rest on runs that weren't added for it."]}}